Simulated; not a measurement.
{"formula": "La3ScTe6", "space_group": "Pnnm", "property": "relaxed structure and formation energy", "method": {"name": "r²SCAN+rVV10", "program": "dft"}, "notes": ["A learned potential took the relaxation's first steps, and DFT finished it. No distortion of lower symmetry was looked for, except any that an order of spins or orbitals brings, so the crystal may be unstable against one.", "The hull is built from a list of measured and predicted phases of these elements, in the same method. Most of those were relaxed by a learned potential and then loosely by DFT, which in a few left the potential's cell as it was.", "In our tests the cohesive energies of 22 transition metals missed by 0.4 eV per atom on average, and a compound carries its elements' errors in proportion.", "A label such as La1 counts that element's sites, in the structure's order.", "The formation energy is relative to double hcp La, hcp Sc (ferromagnetic in r²SCAN+rVV10, unlike the real metal; the moments lower that metal by about 40 meV per Sc atom) and trigonal Te.", "Our list of phases has no other structure of this formula, so none was compared.", "With spin–orbit coupling a gap in r²SCAN+rVV10 is usually too narrow, so it needn't be nearer the real one than the gap without."], "caution": "Some of these results are doubtful; see the notes after them.", "values": {"formation_energy_eV_per_atom": -1.789, "energy_above_hull_meV_per_atom": 0, "cohesive_energy_eV_per_atom": 4.98, "band_gap_eV": 0.11, "gap_is_direct": true, "least_direct_gap_eV": 0.11, "density_g_per_cm3": 6.29, "volume_Å3_per_atom": 32.39, "magnetic_order": "none", "formation_energy_with_spin_orbit_eV_per_atom": -1.782, "band_gap_with_spin_orbit_eV": 0.0, "states_at_fermi_level_with_spin_orbit_per_eV_per_atom": 0.011, "dimensions_of_bonding": 3, "is_polar": false, "nearest_neighbours_Å": {"Sc–Te": 2.8, "La–Te": 3.17}, "neighbours": {"La1": "8 Te at 3.24 to 3.58 Å [1 more Te at 4.28 Å]", "La2": "7 Te at 3.17 to 3.34 Å", "La3": "8 Te at 3.27 to 3.44 Å", "Sc1": "6 Te (2 at 2.80 and 4 at 2.97 Å) [ScTe₆ octahedron, angles 84 to 96°]", "Sc2": "6 Te (2 at 2.91 and 4 at 2.96 Å) [ScTe₆ octahedron, angles 84 to 96°]", "Te1 and Te4": "5 La at 3.21 to 3.53 Å", "Te2": "1 Sc at 2.80 Å and 3 La (1 at 3.17 and 2 at 3.27 Å)", "Te3": "1 Sc at 2.91 Å and 4 La (2 at 3.27 and 2 at 3.33 Å)", "Te5 and Te6": "2 Sc at 2.96 to 2.97 Å (96° apart) and 3 La at 3.30 to 3.58 Å"}, "lowest_mixture_of_other_formulas": [{"formula": "La2Te3", "space_group": "Pnma", "share_of_atoms": 0.5, "formation_energy_eV_per_atom": -1.885, "structure_is_by_analogy": true}, {"formula": "LaScTe3", "space_group": "Pnma", "share_of_atoms": 0.5, "formation_energy_eV_per_atom": -1.671, "structure_is_by_analogy": true}], "energy_above_that_mixture_meV_per_atom": -11}, "structure": {"cell": {"a": 15.599, "b": 18.856, "c": 4.405}, "sites": [["La", "4g", 0.2456, 0.0978, 0], ["La", "4g", 0.3216, 0.8502, 0], ["La", "4g", 0.4482, 0.2811, 0], ["Sc", "2a", 0, 0, 0], ["Sc", "2c", 0, 0.5, 0], ["Te", "4g", 0.1029, 0.2434, 0], ["Te", "4g", 0.1255, 0.8936, 0], ["Te", "4g", 0.1847, 0.4782, 0], ["Te", "4g", 0.1888, 0.7112, 0], ["Te", "4g", 0.4131, 0.5774, 0], ["Te", "4g", 0.4748, 0.1026, 0]], "relaxed_in": "r²SCAN+rVV10", "before_relaxation": {"source": "a guess, made by putting other elements into another crystal's structure, and relaxing or resizing it with learned potentials", "space_group": "Pnnm", "cell": {"a": 15.753, "b": 18.888, "c": 4.453}, "sites": [["La", "4g", 0.2455, 0.0992, 0], ["La", "4g", 0.3201, 0.8505, 0], ["La", "4g", 0.4508, 0.2815, 0], ["Sc", "2a", 0, 0, 0], ["Sc", "2c", 0, 0.5, 0], ["Te", "4g", 0.1045, 0.2441, 0], ["Te", "4g", 0.1239, 0.8931, 0], ["Te", "4g", 0.1841, 0.4784, 0], ["Te", "4g", 0.1878, 0.7122, 0], ["Te", "4g", 0.4124, 0.5773, 0], ["Te", "4g", 0.4758, 0.1024, 0]]}}, "notes_on_the_results": {"notes": ["The values with spin–orbit coupling rest on a further run, with no atom moved. All the others leave it out. The states at the Fermi level that it has with the coupling are averaged over about 0.1 eV, and the mesh of k-points doesn't resolve so few.", "With a gap as narrow as this crystal's, r²SCAN+rVV10 can put the wrong valley lowest, as it does in Ge.", "Through its 8 Te, La1 shares faces with 3 La, edges with 5 La and 3 Sc, and corners with 5 La and 2 Sc. Through its 7 Te, La2 shares a face with 1 La, edges with 7 La and 2 Sc, and corners with 5 La and 1 Sc. Through its 8 Te, La3 shares faces with 4 La, edges with 4 La and 2 Sc, and corners with 4 La and 2 Sc. Through its 6 Te, Sc1 shares edges with 6 La and 2 Sc, and corners with 6 La. Through its 6 Te, Sc2 shares edges with 8 La and 2 Sc, and corners with 4 La.", "The relaxed crystal is itself among the listed phases, one built by analogy with a form of Gd₃ScS₆.", "No moments survive from a start with parallel spins.", "The band gap is direct, at Γ.", "With spin–orbit coupling any gap is at most 0.05 eV.", "In r²SCAN+rVV10, a gap as narrow as this crystal's is often half the real one, or less."], "on_the_method": {"known_error": "On compounds with a large volume per atom in our tests, it missed measured formation enthalpies by 0.06 eV per atom and volumes by 1.7% on average. Its competing phases and elements may have used any of our builds. Put on one zero, their energies agreed within 0.13 meV per atom in nine of ten, but about one magnetic run in fifty ended in another state."}}, "run_times": {"relaxation_and_ground_state": ["The learned potential PET-MAD, first guess at the structure, which DFT may not use (40 atoms): 19 s on 4 vCPUs (AMD EPYC).", "r²SCAN+rVV10 single point, 6 runs (40 atoms): from 9 s (10 k-points, light settings) to 31 s (10 k-points, spin-polarised, light settings) on 16 vCPUs, summing to 1.9 min.", "r²SCAN+rVV10 relaxation (40 atoms, 20 k-points, 5 steps): 25 s on 16 vCPUs (AMD EPYC).", "r²SCAN+rVV10 single point with band energies, 2 runs (40 atoms, 16 k-points): 15 s (bands at 5 k-points) and 53 s (bands at 64 k-points) on 16 vCPUs (AMD EPYC).", "r²SCAN+rVV10+SOC single point with band energies (40 atoms, 10 k-points, bands at 10 k-points): 75 s on 16 vCPUs (AMD EPYC).", "r²SCAN+rVV10+SOC single point with density of states (40 atoms, 24 k-points, 192-point k-mesh for the density of states): 1.8 h on 16 vCPUs (AMD EPYC).", "Together these used 29 vCPU-hours."]}}